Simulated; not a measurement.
{"formula": "RbK2PuI8", "space_group": "P-1", "property": "relaxed structure and formation energy", "method": {"name": "r²SCAN+U (U = 1 eV on Pu)", "program": "dft", "known_error": "On 18 oxides and halides of Np and Pu in our tests, each left out of the fit of its elements' energies, it missed measured formation enthalpies by 0.04 eV per atom on average, but, partly against estimated enthalpies, it put some halides 0.05 to 0.27 too low."}, "notes": ["A learned potential took the relaxation's first steps, and DFT finished it. No distortion of lower symmetry was looked for, except any that an order of spins or orbitals brings, so the crystal may be unstable against one.", "The values with spin–orbit coupling rest on a further run, with no atom moved and the spins started along c. All the others leave it out.", "The hull is built from a list of measured and predicted phases of these elements, in the same method. Most of those were relaxed by a learned potential and then loosely by DFT, which in a few left the potential's cell as it was.", "The energies of the metals with a U, and of O₂, F₂ and Cl₂, each have a shift that is fitted to measured formation enthalpies.", "The density takes Pu's mass number as 244.", "The states at the Fermi level are averaged over about 0.1 eV.", "A label such as I1 counts that element's sites, in the structure's order.", "The formation energy is relative to bcc Rb, bcc K, Pu's fitted energy and solid I₂.", "Our list of phases has no other structure of this formula, so none was compared.", "The moments on plutonium are the spins alone, without the orbital moment, which opposes the spin and is usually as large or larger. The real moments on plutonium, and their order, may be quite different, or they may vanish.", "Plutonium has no stable isotope, so this crystal is radioactive.", "The formation energy isn't corrected for spin–orbit coupling.", "r²SCAN+U can choose the wrong magnetic order, or give one to a crystal that really has none."], "caution": "Some of these results are doubtful; see the notes after them.", "values": {"formation_energy_eV_per_atom": -1.322, "energy_above_hull_meV_per_atom": 58, "band_gap_eV": 0.0, "states_at_fermi_level_per_eV_per_atom": 0.37, "unenhanced_sommerfeld_coefficient_mJ_per_K2_per_mol_of_atoms": 0.88, "density_g_per_cm3": 4.48, "volume_Å3_per_atom": 43.91, "magnetic_order": "antiferromagnetic", "kind_of_order_is_decided_in_this_method": false, "net_moment_μB_per_formula_unit": 0.0, "band_gap_with_spin_orbit_eV": 0.0, "states_at_fermi_level_with_spin_orbit_per_eV_per_atom": 0.35, "dimensions_of_bonding": 3, "is_polar": false, "nearest_neighbours_Å": {"Pu–I": 3.01, "I–I": 3.22, "K–I": 3.56, "Rb–I": 3.89}, "neighbours": {"Rb": "12 I at 3.89 to 4.51 Å [distorted RbI₁₂ icosahedron]", "K": "9 I at 3.56 to 4.22 Å [1 more I at 4.71 Å]", "Pu": "6 I (2 at 3.01, 2 at 3.03 and 2 at 3.05 Å) [PuI₆ octahedron, angles 83 to 97°]", "I1": "1 Pu at 3.03 Å, 3 K (1 at 3.60, 1 at 3.67 and 1 at 3.69 Å) and 1 Rb at 4.35 Å", "I2": "1 Pu at 3.01 Å, 3 K (1 at 3.70, 1 at 3.81 and 1 at 4.22 Å) and 1 Rb at 3.96 Å", "I3": "2 I at 3.22 and 3.26 Å, 2 K at 3.56 and 3.59 Å and 2 Rb at 4.42 and 4.51 Å", "I4": "1 Pu at 3.05 Å, 1 K at 3.81 Å and 2 Rb at 3.89 and 4.01 Å"}, "lowest_mixture_of_other_formulas": [{"formula": "K2PuI5", "space_group": "Pnma", "share_of_atoms": 0.667, "formation_energy_eV_per_atom": -1.615, "structure_is_by_analogy": true}, {"formula": "RbI3", "space_group": "Pnma", "share_of_atoms": 0.333, "formation_energy_eV_per_atom": -0.909, "structure_is_from": "the Materials Project"}], "energy_above_that_mixture_meV_per_atom": 58}, "structure": {"cell": {"a": 6.488, "b": 8.319, "c": 10.265, "alpha": 89.64, "beta": 72.1, "gamma": 88.04}, "sites": [["Rb", "1a", 0, 0, 0], ["K", "2i", 0.3566, 0.5276, 0.3247], ["Pu", "1f", 0.5, 0, 0.5], ["I", "2i", 0.1774, 0.2732, 0.6207], ["I", "2i", 0.1823, 0.7554, 0.6507], ["I", "2i", 0.2469, 0.4993, 0.0032], ["I", "2i", 0.4006, 0.9718, 0.2294]], "relaxed_in": "r²SCAN+U (U = 1 eV on Pu)", "before_relaxation": {"source": "a calculated one from the Alexandria database", "space_group": "P-1", "cell": {"a": 6.692, "b": 8.387, "c": 10.367, "alpha": 88.7, "beta": 71.36, "gamma": 86.09}, "sites": [["Rb", "1a", 0, 0, 0], ["K", "2i", 0.3704, 0.5368, 0.3161], ["Pu", "1f", 0.5, 0, 0.5], ["I", "2i", 0.1807, 0.2761, 0.609], ["I", "2i", 0.1928, 0.7614, 0.6456], ["I", "2i", 0.2445, 0.5013, 0.0055], ["I", "2i", 0.4008, 0.9741, 0.2361]]}}, "notes_on_the_results": {"notes": ["The magnetic order is undecided, since the lowest states are too close to rank with confidence.", "Occupations of the f shells' natural orbitals, out of 1 for each spin, with U = 1 eV on Pu: Pu, majority 0.99 × 4, 0.40, 0.24, 0.21 and minority 0.08, 0.07, 0.05, 0.02 × 3, 0.00. These 5f orbitals are found without spin–orbit coupling, which would mix them, so the real states are combinations of them.", "The electrons with a U may settle in several states, and this is the lowest that a search found in this cell.", "The crystal comes out as a metal with its U, which suits insulators: a U favours moments, and an order of charges or orbitals that would open a gap can be missed."]}, "run_times": {"relaxation_and_ground_state": ["The learned potential PET-OMat, first guess at the structure, which DFT may not use (12 atoms): 9 s on 4 vCPUs (AMD EPYC).", "r²SCAN+U single point, 15 runs (spin-polarised): from 22 s (12 atoms, 48 k-points, light settings) to 3.4 min (24 atoms, 24 k-points, light settings) on 16 vCPUs, summing to 22 min.", "r²SCAN+U search for the lowest filling of the orbitals (12 atoms, 8 k-points, spin-polarised, light settings): 13 min on 4 vCPUs (Intel Xeon).", "r²SCAN+U search for the lowest filling of the orbitals (24 atoms, 6 k-points, spin-polarised, light settings): 99 s on 16 vCPUs (Intel Xeon).", "r²SCAN+U relaxation, 3 runs (12 atoms, spin-polarised): from 17 min (168 k-points, 5 steps) to 39 min (90 k-points, 18 steps) on 16 vCPUs (Intel Xeon), summing to 76 min.", "r²SCAN+U relaxation (24 atoms, 112 k-points, spin-polarised, 5 steps): 38 min on 32 vCPUs (Intel Xeon).", "r²SCAN+U single point with band energies (24 atoms, 112 k-points, bands at 134 k-points, spin-polarised): 34 min on 16 vCPUs (Intel Xeon).", "r²SCAN+U single point with density of states (24 atoms, 24 k-points, 192-point k-mesh for the density of states, spin-polarised): 9.7 min on 16 vCPUs (Intel Xeon).", "r²SCAN+U+SOC single point with density of states, with its SCF unconverged (24 atoms, 24 k-points, 192-point k-mesh for the density of states): 46 min on 32 vCPUs (Intel Xeon).", "r²SCAN+U+SOC single point with density of states (24 atoms, 24 k-points, 192-point k-mesh for the density of states): 2.5 h on 32 vCPUs (Intel Xeon).", "Together these used 166 vCPU-hours."]}}